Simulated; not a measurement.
{"formula": "Ag3BrCl3", "space_group": "P2_1/m", "property": "electric field gradients and quadrupole couplings", "method": {"name": "r²SCAN+rVV10", "program": "dft", "known_error": "In our tests on 74 crystals, 83 quadrupole couplings of various elements lay typically 10% from the measured ones, and within 25% four times in five, though small ones can be far off."}, "notes": ["The gradients are for atoms at rest. Vzz is the tensor's principal value of largest size. A coupling is the size of eQVzz/h, for the isotope's tabulated quadrupole moment Q (Stone, IAEA, INDC(NDS)-0833, 2021). A site's number counts its element's sites in the structure's order."], "caution": "Some of these results are doubtful; see the notes after them.", "structure": {"cell": {"a": 8.46, "b": 5.253, "c": 7.803, "beta": 113.76}, "sites": [["Ag", "2e", 0.1323, 0.25, 0.4451], ["Ag", "2e", 0.124, 0.25, -0.0545], ["Ag", "2e", 0.6186, 0.25, 0.1925], ["Br", "2e", 0.367, 0.25, 0.3038], ["Cl", "2e", 0.382, 0.25, 0.8071], ["Cl", "2e", 0.8916, 0.25, 0.5792], ["Cl", "2e", 0.8639, 0.25, 0.0774]], "relaxed_in": "r²SCAN+rVV10", "starting_structure": "a calculated one from the Alexandria database"}, "values": {"sites": {"Ag1": {"Vzz_1e21_V_per_m2": -3.18, "asymmetry": 0.27}, "Ag2": {"Vzz_1e21_V_per_m2": -1.83, "asymmetry": 0.12}, "Ag3": {"Vzz_1e21_V_per_m2": 1.26, "asymmetry": 0.98}, "Br": {"Vzz_1e21_V_per_m2": 38.4, "asymmetry": 0.81, "isotope": "79Br", "quadrupole_coupling_size_MHz": 286, "highest_NQR_line_MHz": 158}, "Cl1": {"Vzz_1e21_V_per_m2": 11.2, "asymmetry": 0.59, "Vzz_axis": "along b (towards a neighbouring Ag)", "isotope": "35Cl", "quadrupole_coupling_size_MHz": 22.1, "highest_NQR_line_MHz": 11.7}, "Cl2": {"Vzz_1e21_V_per_m2": 5.89, "asymmetry": 0.44, "Vzz_axis": "along b (towards a neighbouring Ag)", "isotope": "35Cl", "quadrupole_coupling_size_MHz": 11.6, "highest_NQR_line_MHz": 6.0}, "Cl3": {"Vzz_1e21_V_per_m2": -10.0, "asymmetry": 0.1, "Vzz_axis": "towards a neighbouring Ag", "isotope": "35Cl", "quadrupole_coupling_size_MHz": 19.8, "highest_NQR_line_MHz": 9.92}}}, "ground_state": {"method": "r²SCAN+rVV10", "program": "dft", "energy_above_hull_meV_per_atom": 12, "magnetic_order": "none"}, "notes_on_the_results": {"notes": ["By Löwdin's projections, Cl1's p orbital along the axis of Vzz holds 1.75 electrons, and the two across it 1.90 each on average; Cl2's p orbital along the axis of Vzz holds 1.79 electrons, and the two across it 1.87 each on average; Cl3's p orbital along the axis of Vzz holds 1.94 electrons, and the two across it 1.81 each on average. These counts move charge from anions to cations, so they compare only between sites with like neighbours, and to about 0.03 electron. In our tests an imbalance of under 0.2 electron followed the gradient poorly.", "At Ag1, Ag2, Ag3 and Br, a coarser mesh of k-points may change the gradient by up to a quarter, or by 0.04 × 10²¹ V/m² where it is small.", "Where the asymmetry is near 1, Vzz's sign and axis say little.", "The remaining notes are on the crystal's structure and ground state.", "The crystal's relaxation moved far from the starting structure.", "Started from a learned potential's guess instead, DFT relaxes the crystal into another form, with space group P2_1/m and 22.91 Å³ per atom, which is 8 meV per atom lower, and which the energy above the hull doesn't count.", "By the formula's charges, there are holes on its Ag or its anions, which r²SCAN+rVV10 may spread too far. So the real crystal may have moments or a gap, as most other salts with such holes do in our calculations."]}, "run_times": {"this_property": ["r²SCAN+rVV10 single point with electric field gradients, 2 runs (14 atoms): 22 s (588 k-points) and 41 s (294 k-points) on 16 vCPUs.", "r²SCAN+rVV10 single point (14 atoms, 294 k-points): 21 s on 16 vCPUs (AMD EPYC).", "Together these used 22 vCPU-minutes."]}}